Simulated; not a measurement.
{"formula": "Al2S3", "space_group": "I4_1/amd", "property": "point defect", "of": {"defect": "F on S's site", "site": ["S", "16h", 0, 0.013, 0.078]}, "method": {"name": "r²SCAN supercell at one k-point, searched from several starting structures in PBEsol, corrected for its size, and set against HSE06's band edges", "program": "VASP 6.6.1, with our DFT code for the band edges and the permittivity, and pydefect 0.10.1 for the correction"}, "notes": ["The remaining notes are on the crystal's structure and ground state.", "The gap in r²SCAN is typically 20 to 30% too narrow, by our tests."], "caution": "Some of these results are doubtful; see the notes after them.", "values": {"host_band_gap_eV": 2.59, "stable_charges": [1, 0], "transition_levels": [{"charges": "+1/0", "above_valence_band_eV": 2.54, "below_conduction_band_eV": 0.05, "kind": "shallow donor"}], "formation_energy_with_fermi_level_at_valence_band_top_eV": {"+1": -0.96, "0": 1.58, "-1": 4.79}, "formation_energy_with_fermi_level_in_mid_gap_eV": 0.34, "growth_for_these_energies": {"favours_the_defect": "most", "chemical_potentials_from_elements_at_0_K_eV": {"F": -5.16, "S": -2.07}, "in_equilibrium_with": ["elemental Al", "solid AlF₃ from the Materials Project"]}}, "structure": {"origin_choice": 2, "cell": {"a": 7.049, "c": 29.966}, "sites": [["Al", "8c", 0, 0, 0], ["Al", "8e", 0, 0.25, 0.2047], ["Al", "16h", 0, 0.0204, 0.6683], ["S", "16h", 0, 0.0072, 0.7496], ["S", "16h", 0, 0.013, 0.078], ["S", "16h", 0, 0.0192, 0.4131]], "relaxed_in": "r²SCAN", "starting_structure": "a calculated one from the Materials Project"}, "ground_state": {"method": "r²SCAN", "program": "our DFT code", "energy_above_hull_meV_per_atom": 0, "magnetic_order": "none"}, "notes_on_the_results": {"notes": ["Charges from +1 to −1 were calculated, in a supercell of 80 atoms whose images lie 10.0 Å apart. There, at one mean-value k-point, away from Γ, VASP relaxed eleven defect structures with PBEsol, and then, with r²SCAN, the best at each charge that the defect held. A relaxation stops, often at its first step in the second functional, once it is predicted to gain under 4 meV more in the first or 8 meV in the second, and that gain is counted. One that runs out of steps may have up to 50 meV left. The size correction (after Kumagai and Oba) uses a static permittivity of 10.2 to 10.7 by axis. Of three sites it is on the one that is lowest at a charge of +1, by 0.37 and 0.41 eV in PBEsol. Its other charges were started only there, and on another site its levels may differ.", "Aligned by the mean electrostatic potential, HSE06's valence-band top lies 0.46 eV below r²SCAN's, and its conduction-band bottom 0.06 eV above r²SCAN's, whose gap is 2.07 eV with the supercell's settings. Unless it is said below, a deep level stays put while those edges move, so its depth changes by that edge's shift.", "The level (+1/0) is shallow: no deeper state of its electron was found by a search that began in PBEsol, and a hydrogen-like model with a calculated band mass of 0.39 free-electron masses binds it by roughly 0.048 eV. No negative state was found to be stable in the gap (though the crossing (+1/−1) lies only 0.29 eV inside the conduction band).", "At a charge of +1, it has 3 Al at 1.91 to 2.31 Å, where S had 3 Al at 2.33 Å, and lies 0.6 Å off the site.", "At a charge of −1 it or the atoms near it can rearrange, but the best such structure that was found misses being stable by 0.62 eV where it comes nearest: it has 2 Al at 1.85 to 1.88 Å, where S had 3 Al at 2.33 Å (of which 1 Al is now 3.18 Å away), and lies 1.0 Å off the site, and one Al atom has moved 1.0 Å towards the defect's site.", "At a charge of −1 the extra electrons spread widely from each of the search's usual starting structures that settled in PBEsol, whose conduction band lies too low. So three distorted starting structures were relaxed again at a k-point where that band lies 0.58 eV higher. The lowest structure that kept those electrons localised was relaxed in r²SCAN at the usual k-point, and kept them there too.", "F₂ is taken as no richer than at 1000 K and 1 bar, and all else is at 0 K. With the Fermi level less than 0.96 eV above the valence-band top its energy is below zero, so it would form until it had pushed the Fermi level back.", "Only the nearest neighbours are listed, so longer bonds may be left out. HSE06 often makes so wide a gap too narrow, by a few tenths of an eV or, in the widest, by over 2 eV, so levels may lie further from one edge or both than is given, and one just inside the true gap may be missed. The edges' error also passes into the formation energies of charged states, and of those with a shallow or localised carrier."], "on_the_method": {"known_error": "Twenty donors' levels were 0.15 eV from measured ones on average, but the seven deeper than 0.1 eV were 0.4 off and the worst 1.4; formation energies were 0.5 eV off for Schottky and Frenkel pairs, nearly all in halides, and a like calculation of neutral oxygen vacancies was 0.8 eV off."}}, "run_times": {"this_property": ["Our DFT code, r²SCAN single point (40 atoms, 25 k-points): 17 s on 4 vCPUs (AMD EPYC).", "Our DFT code, HSE06 single point with band energies (40 atoms, 25 k-points, bands at 1 k-point): 2.5 min on 32 vCPUs (AMD EPYC).", "Our DFT code, r²SCAN single point with band energies (40 atoms, 25 k-points, bands at 4 k-points): 9 s on 16 vCPUs (AMD EPYC).", "Our DFT code, r²SCAN DFPT Γ-point phonons, permittivity and Born charges with their ground state (40 atoms, 25 k-points, further k-points of its own for the field's response): 2.0 min on 16 vCPUs (AMD EPYC).", "pydefect, finite-size charge corrections, 11 runs: 2 to 3 s each on 4 vCPUs, summing to 28 s.", "Its runs, timed or not, include those on the perfect crystal, and any on an element, but not those behind its hull of competing phases."]}}